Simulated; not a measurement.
{"formula": "TlCrGeS3", "space_group": "P2_1/m", "property": "refractive index and optical absorption", "method": {"name": "r²SCAN by independent particles, moved to HSE06's gap, without excitons, local fields, phonons or spin–orbit coupling", "program": "dft", "known_error": "We have no test on magnets, and in our tests on 54 other crystals with direct gaps over 1.2 eV, it missed the refractive index measured below the gap by 3% on average."}, "notes": ["In a magnet one shift for all transitions is crude, and those within an ion's own shell, which colour many such crystals, are missing. With Tl, spin–orbit coupling could lower the edge by anything from almost nothing to about 1.2 eV, and no value from this spectrum is corrected for that. If p, d or f levels of Tl form a band edge, spin–orbit coupling mixes them, which can brighten a weak or forbidden transition, though not one that parity forbids, and can shrink the spread between polarisations.", "Spin–orbit coupling, which is left out, may change the gap and this spectrum.", "HSE06 can open a false gap in a magnetic chalcogenide, pnictide or intermetallic compound of V, Cr, Fe, Co or Ni that is really a metal, or make a real gap far too wide: in one of our tests three times the measured one.", "The onsets share the error of HSE06's gap. In our tests on 44 magnetic insulators of 3d metals, HSE06 missed the measured gap, mostly an edge of absorption, by 0.7 eV on average, and was usually too wide.", "Coordinates of k are in the reciprocal axes of the conventional cell.", "The remaining notes are on the crystal's structure and ground state.", "With spin–orbit coupling a gap in r²SCAN is usually too narrow, so it needn't be nearer the real one than the gap without.", "r²SCAN can choose the wrong magnetic order, or give one to a crystal that really has none."], "caution": "The crystal's structure or ground state is in some doubt; see the notes after the results.", "values": {"refractive_index_at_long_wavelengths": 3.1, "electronic_permittivity": 9.61, "refractive_index_at_589_nm": 3.68, "refractive_index_at_589_nm_by_polarisation": {"at 6° from c": 3.37, "along b": 3.81, "nearly perpendicular to the bc plane": 3.84}, "birefringence_at_long_wavelengths": 0.356, "birefringence_at_589_nm": 0.469, "abbe_number": null, "onset_of_direct_absorption_at_1_per_μm_eV": 1.14, "onset_above_band_gap_eV": 0.48, "onset_of_direct_absorption_at_10_per_μm_eV": 2.06, "direct_absorption_at_589_nm_per_μm": 12, "efficiency_of_an_ideal_solar_cell_0.5_μm_thick_by_direct_absorption_percent": 14.2}, "structure": {"cell": {"a": 8.031, "b": 3.601, "c": 10.035, "beta": 109.81}, "sites": [["Tl", "2e", 0.2247, 0.25, 0.2531], ["Cr", "2e", 0.627, 0.25, 0.1518], ["Ge", "2e", 0.1444, 0.25, 0.5586], ["S", "2e", 0.1523, 0.25, 0.7918], ["S", "2e", 0.5902, 0.25, 0.9059], ["S", "2e", 0.6436, 0.25, 0.4012]], "relaxed_in": "r²SCAN", "starting_structure": "a calculated one from the Open Quantum Materials Database"}, "ground_state": {"method": "r²SCAN", "program": "dft", "energy_above_hull_meV_per_atom": 29, "magnetic_order": "ferromagnetic"}, "notes_on_the_results": {"notes": ["Every transition is moved up by 0.42 eV, which makes the least direct gap 1.12 eV, as in HSE06. The band gap in HSE06 is 0.67 eV, and without phonons nothing is absorbed between the two.", "The transition across r²SCAN's least direct gap, at a point near k = (0.47, 0.13, −0.03), is weak: its Kane energy 2|p|²/m is 0.40 eV, as a mean over polarisations. The first transition at that point whose mean Kane energy is 1 eV or more lies 1.16 eV higher.", "Some polarisation reaches 1 per μm at 1.12 eV, and at 1.48 eV all of them do, a spread of 0.36 eV. The first polarisation lies along b and the last along c, 90° apart.", "Up to 8 eV, the mean ε₂, smoothed by 0.1 eV, has a peak of 11 at 4.3 eV.", "Light of 589 nm lies above the direct gap, so the index there is the real part of a complex one, which we haven't tested and which can change fast with the wavelength. The mean index doesn't rise from 656 nm to 486, where it is 3.60 and 3.57, so it has no Abbe number.", "Sunlight (AM1.5G) offers 61.1 mA/cm² above the band gap of 0.67 eV, of which a film 500 nm thick on a mirror, with no reflection at its front, absorbs 40.2 by direct transitions. With only the radiative loss of a perfect absorber with that gap, a film's efficiency would be 14.2%. With so indirect a gap a real film also absorbs with a phonon's help, as silicon does, and could be far more efficient.", "The remaining notes are on the crystal's structure and ground state.", "Without a U, the gap in r²SCAN of a compound with moments on an open d shell can be several times too narrow."]}, "run_times": {"this_property": ["HSE06 single point with band energies, 2 runs (12 atoms, 30 k-points, bands at 10 k-points, spin-polarised): 41 to 67 s each on 16 vCPUs (Intel Xeon).", "PBEsol+U single point, 6 runs (12 atoms, 12 k-points, spin-polarised): 10 to 18 s each on 4 vCPUs (Intel Xeon), summing to 81 s.", "PBEsol+U search for the lowest filling of the orbitals (12 atoms, 12 k-points, spin-polarised, light settings): 10 s on 4 vCPUs (Intel Xeon).", "r²SCAN single point with independent-particle optics (12 atoms, 144 k-points, 72-point k-mesh for the optics, 124 bands, k·p interpolation between the k-points, spin-polarised): 73 s on 16 vCPUs (Intel Xeon).", "r²SCAN single point with independent-particle optics (12 atoms, 144 k-points, 1 k-point for the optics, 28 empty bands, spin-polarised): 29 s on 16 vCPUs (Intel Xeon).", "Together these used 62 vCPU-minutes."]}}